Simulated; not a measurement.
{"formula": "CaZnO2", "space_group": "Pna2_1", "property": "effective masses", "method": {"name": "r²SCAN without spin–orbit coupling or phonons, as the bare bands' conductivity masses, averaged over each edge's carriers at 300 K", "program": "The DFT code and BoltzTraP2 26.3.1", "known_error": "We have no test on bands as narrow as its holes', whose masses depend strongly on the functional, and whose real carriers often hop as small polarons, while in our tests the electrons' masses of 12 semiconductors were 8% off HSE06's."}, "notes": ["A carrier's mass is the harmonic mean over directions.", "The distance to the next band is the least at one k-point, among the states within 0.1 eV of the edge.", "The remaining notes are on the crystal's structure and ground state.", "The gap in r²SCAN is typically 20 to 30% too narrow, by our tests."], "caution": "The crystal's structure or ground state is in some doubt; see the notes after the results.", "structure": {"cell": {"a": 6.136, "b": 7.158, "c": 5.151}, "sites": [["Ca", "4a", 0.1047, 0.1218, 0], ["Zn", "4a", 0.0729, 0.6293, 0.019], ["O", "4a", 0.047, 0.6073, 0.4016], ["O", "4a", 0.1031, 0.1405, 0.4508]], "relaxed_in": "r²SCAN", "starting_structure": "a calculated one from the Alexandria database"}, "values": {"electron_mass_mₑ": 0.39, "electron_masses_by_direction_mₑ": {"along a": 0.36, "along b": 0.4, "along c": 0.4}, "electron_density_of_states_mass_mₑ": 0.38, "effective_density_of_conduction_states_at_300_K_per_cm3": 5.9e+18, "conduction_bottom_at": "Γ", "distance_to_the_next_conduction_band_eV": 2.67, "hole_mass_mₑ": 5.7, "hole_masses_by_direction_mₑ": {"along c": 3.9, "along a": 7.2, "along b": 7.6}, "hole_density_of_states_mass_mₑ": 5.8, "effective_density_of_valence_states_at_300_K_per_cm3": 3.5e+20, "valence_top_at": "Γ", "distance_to_the_next_valence_band_eV": 0.0}, "ground_state": {"method": "r²SCAN", "program": "dft", "energy_above_hull_meV_per_atom": 91, "magnetic_order": "none"}, "notes_on_the_results": {"notes": ["The remaining notes are on the crystal's structure and ground state.", "Another structure of this formula, one built by analogy with a form of SrZnO₂, in space group Pnma, lies 57 meV per atom below the crystal."]}, "run_times": {"this_property": ["r²SCAN single point with band energies, 2 runs (16 atoms, 48 k-points): 24 s (bands at 51 k-points) and 40 s (bands at 54 k-points) on 4 vCPUs.", "r²SCAN single point with band energies, 4 runs (16 atoms, 48 k-points): from 12 s (bands at 267 k-points) to 21 s (bands at 320 k-points) on 16 vCPUs (AMD EPYC), summing to 68 s.", "BoltzTraP2, band interpolation and Boltzmann transport (16 atoms, 7 bands, 595 irreducible k-points): 21 s on 4 vCPUs (AMD EPYC).", "Together these used 24 vCPU-minutes."]}}